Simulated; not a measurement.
{"formula": "LaHPo", "space_group": "P-6m2", "property": "point defect", "of": {"defect": "interstitial La"}, "method": {"name": "DD-RSH-CAM supercell at one k-point, with the atoms held where r²SCAN left them after a search in PBEsol, and corrected for its size", "program": "VASP 6.6.1, with our DFT code for the band gap and the permittivities, and pydefect 0.10.1 for the correction", "known_error": "This sort of defect wasn't checked systematically, but donors' levels deeper than 0.1 eV were 0.4 eV from measured ones on average, and anion vacancies' 0.2 eV."}, "notes": ["Charges from +3 to −3 were calculated, in a supercell of 48 atoms whose images lie 11.4 Å apart. There, at one mean-value k-point, away from Γ, VASP relaxed 19 defect structures with PBEsol, and then, with r²SCAN, the best at each charge that the defect held. A relaxation stops, often at its first step in the second functional, once it is predicted to gain under 4 meV more in the first or 8 meV in the second, and that gain is counted. One that runs out of steps may have up to 50 meV left. The size correction (after Kumagai and Oba) uses a static permittivity of 14.4 to 16.9 by axis.", "Where La has a partly filled d or f shell, its levels are less sure, since its structures and spins come from semilocal functionals, and a hybrid too can misplace such a shell. Much of the conduction-band bottom lies on La, whose 4f levels r²SCAN misplaces, so the defect's levels are less sure than usual.", "Each charge's spin was chosen at a k-point that splits degenerate levels, and in PBEsol unless another came close there, so a higher one may be the true one. Only its likeliest places were calculated, so a lower one may have been missed. Only the nearest neighbours are listed, so longer bonds may be left out.", "The remaining notes are on the crystal's structure and ground state.", "Nearly all the compounds of Po from which the hull is built are copies of like elements' compounds, so a missing competing phase is likelier than usual.", "Without spin–orbit coupling, the gap in r²SCAN of a compound of Pb, Bi or Po can be far wider than the real one, as it is in PbTe and Bi₂Te₃.", "With spin–orbit coupling a gap in r²SCAN is usually too narrow, so it needn't be nearer the real one than the gap without."], "caution": "Some of these results are doubtful; see the notes after them.", "structure": {"cell": {"a": 4.294, "c": 4.568}, "sites": [["La", "1a", 0, 0, 0], ["H", "1c", "1/3", "2/3", 0], ["Po", "1f", "2/3", "1/3", 0.5]], "relaxed_in": "r²SCAN", "starting_structure": "a guess, made by putting other elements into another crystal's structure, with its cell estimated from like compounds, by learned potentials and a fit to DFT's volumes"}, "values": {"host_band_gap_eV": 2.31, "stable_charges": null, "transition_levels": [{"charges": "+3/+2", "above_valence_band_eV": null, "below_conduction_band_eV": null}, {"charges": "+2/+1", "above_valence_band_eV": null, "below_conduction_band_eV": null}, {"charges": "+1/0", "above_valence_band_eV": null, "below_conduction_band_eV": null}, {"charges": "0/-1", "above_valence_band_eV": null, "below_conduction_band_eV": null}]}, "ground_state": {"method": "r²SCAN", "program": "our DFT code", "energy_above_hull_meV_per_atom": 0, "magnetic_order": "none"}, "notes_on_the_results": {"notes": ["VASP then ran DD-RSH-CAM on six of the defect's structures and on the perfect cell, with the atoms held. Those are the states that were stable in r²SCAN or might become so, with any other spin that lay lowest in PBEsol but that neither of the two could hold, and the hybrid hasn't tested any other charge. The valence-band top is the perfect cell's highest level, moved by r²SCAN's step from its k-point to the true top, and the gap of 2.3 eV is DD-RSH-CAM's by our DFT code. These values leave out spin–orbit coupling, which narrows the ground state's gap by 0.59 eV. DD-RSH-CAM's share of exact exchange falls from 100% at short range to 10% at long range, which is the inverse of the crystal's electronic permittivity, and is half way between at 0.4 Å.", "The study in r²SCAN has these doubts. At a charge of +2 the electron settles on La, whose empty 4f levels r²SCAN puts too low, so that charge's energy and levels aren't settled. At a charge of +1 the electron settles on La, whose empty 4f levels r²SCAN puts too low, so that charge's energy and levels aren't settled. Whether a charge more negative than +2 is stable isn't known, since that turns on an energy that this method can't give. The hybrid ran only on its structures, so a level beside a charge of +2 and +1 isn't settled here either.", "As the Fermi level rises through the gap, the defect's charge seems to go from +3 to +2, then +1, then 0, then −1. (+3/+2) isn't settled, and came out 1.04 eV above the valence-band top and 1.27 eV below the conduction-band bottom. (+2/+1) isn't settled, and came out 1.43 eV above the valence-band top and 0.88 eV below the conduction-band bottom. (+1/0) isn't settled, and came out 2.17 eV above the valence-band top and 0.14 eV below the conduction-band bottom. (0/−1) isn't settled, and came out 2.29 eV above the valence-band top and 0.02 eV below the conduction-band bottom.", "Counting from the valence-band top, the study from r²SCAN's energies, in HSE06's gap of 2.2 eV, has (+3/+2) at 1.12 eV; (+2/+1) at 1.46 eV; (+1/−1) at 2.10 eV. That puts (+3/+2) 1.12 eV, (+2/+1) 0.77 eV and (+1/−1) 0.13 eV below HSE06's conduction-band bottom. Not all of that study's levels are settled.", "At a charge of +3, it has 2 H at 2.27 Å and 3 Po at 2.91 Å. At a charge of +2, with one unpaired electron and 50% of the atoms' spin on one La, it has 2 H at 2.29 Å and 3 Po at 2.91 to 2.96 Å. At a charge of +1, with two unpaired electrons and 47% of the atoms' spin on one La, it has 2 H at 2.32 Å and 3 Po at 2.96 Å. At a charge of 0, with one unpaired electron and 44% of the atoms' spin on one La, it has 2 H at 2.21 to 2.45 Å and 3 Po at 2.99 Å. At a charge of −1, it has 2 H at 2.12 to 2.61 Å and 3 Po at 3.02 Å."]}, "run_times": {"this_property": ["Our DFT code, r²SCAN DFPT permittivity and Born charges with their ground state (3 atoms, 294 k-points, 384-point k-mesh for the field's response in a reduced basis, 1,440-point k-mesh for the sum of the electric susceptibility): 98 s on 4 vCPUs (Intel Xeon).", "Our DFT code, RPA@r²SCAN dielectric matrix at one q-point with its ground state (3 atoms, 2×2×2 k-mesh, 655 empty bands, 150 eV screening cutoff): 9 s on 4 vCPUs (Intel Xeon).", "Our DFT code, DD-RSH-CAM single point (3 atoms, 135 k-points): 18 s on 16 vCPUs (Intel Xeon).", "Our DFT code, DD-RSH-CAM's screened stand-in single point with band energies (3 atoms, 135 k-points, bands at 4 k-points): 26 s on 16 vCPUs (Intel Xeon).", "Our DFT code, r²SCAN single point (3 atoms, 135 k-points): 2 s on 4 vCPUs (Intel Xeon).", "Our DFT code, HSE06 single point with band energies (3 atoms, 135 k-points, bands at 4 k-points): 14 s on 16 vCPUs (AMD EPYC).", "Our DFT code, r²SCAN single point with band energies (3 atoms, 7×7×7 k-mesh, bands at 4 k-points): 3 s on 4 vCPUs (AMD EPYC).", "Our DFT code, r²SCAN DFPT Γ-point phonons, permittivity and Born charges with their ground state (3 atoms, 294 k-points, 384-point k-mesh for the field's response in a reduced basis, 1,440-point k-mesh for the sum of the electric susceptibility): 73 s on 4 vCPUs (AMD EPYC).", "pydefect, finite-size charge corrections, 28 runs: 2 to 3 s each on 4 vCPUs, summing to 69 s.", "Its runs, timed or not, include those on the perfect crystal, and the semilocal search for the defect's structures."]}}